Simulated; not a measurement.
{"series": "Cl adatoms on faces of Au", "what_changes": "the face", "about": "These values are gathered from the members' own records, and the series may have further members that aren't given here. A pair of members is compared in the methods that have both. The methods disagree on it if two put it in opposite orders, each by more than any stated margin, and it's otherwise too close to tell if one is within that margin. Signs are counted likewise. A percentage is null where the mean size is within the margin. Agreement between methods doesn't show that they're right.", "quantities": [{"quantity": "barrier for hopping, in the easiest direction, in eV", "methods_and_checks": ["Plane-wave PAW in the DFT code. Sites and paths were searched on a learned potential that was corrected to each member's first method, and were converged in every semilocal one, while any hybrid's values are single points. A barrier for hopping is the highest saddle on the lowest route that was found from the adatom's lowest site to a copy of it, less that site's energy. On flat faces, mostly of metals, r²SCAN+rVV10's barriers have a median error of 26% against 87 measurements, which misses our mark of 20%."], "members": [{"member": "Au(100)", "r²SCAN+rVV10": 0.133, "PBEsol": 0.147, "RPBE": 0.152}, {"member": "Au(111)", "r²SCAN+rVV10": 0.054, "PBEsol": 0.056, "RPBE": 0.041}], "agreement": {"margin": 0.02, "all methods": {"on_each_member's_sign": {"agree": 2, "disagree": 0}, "on_each_pair's_order": {"agree": 1, "disagree": 0}}, "PBEsol against r²SCAN+rVV10": {"on_each_member's_sign": {"agree": 2, "disagree": 0}, "on_each_pair's_order": {"agree": 1, "disagree": 0}, "mean_difference": 0.008, "mean_absolute_difference_as_percent_of_the_mean_size": 8.6, "mean_absolute_difference_in_changes_between_members_as_percent_of_their_mean_size": 15.2}, "RPBE against r²SCAN+rVV10": {"on_each_member's_sign": {"agree": 2, "disagree": 0}, "on_each_pair's_order": {"agree": 1, "disagree": 0}, "mean_difference": 0.003, "mean_absolute_difference_as_percent_of_the_mean_size": 17.1, "mean_absolute_difference_in_changes_between_members_as_percent_of_their_mean_size": 40.5}}}, {"quantity": "adsorption energy, in eV", "methods_and_checks": ["Plane-wave PAW in the DFT code. Sites and paths were searched on a learned potential that was corrected to each member's first method, and were converged in every semilocal one, while any hybrid's values are single points. An adsorption energy is from the clean slab and the free atom, and is negative where the atom binds. Against 26 measured adsorption energies of metal atoms, nearly all on metals, r²SCAN+rVV10's median error is 26% (0.53 eV; always guessing the measured median gives 15%), and it binds too strongly in 21. That misses our mark of 10%."], "members": [{"member": "Au(100)", "r²SCAN+rVV10": -2.877, "PBEsol": -2.937, "RPBE": -2.292}, {"member": "Au(111)", "r²SCAN+rVV10": -2.692, "PBEsol": -2.73, "RPBE": -2.12}], "agreement": {"margin": 0.02, "all methods": {"on_each_member's_sign": {"agree": 2, "disagree": 0}, "on_each_pair's_order": {"agree": 1, "disagree": 0}}, "PBEsol against r²SCAN+rVV10": {"on_each_member's_sign": {"agree": 2, "disagree": 0}, "on_each_pair's_order": {"agree": 1, "disagree": 0}, "mean_difference": -0.049, "mean_absolute_difference_as_percent_of_the_mean_size": 1.8, "mean_absolute_difference_in_changes_between_members_as_percent_of_their_mean_size": 11.9}, "RPBE against r²SCAN+rVV10": {"on_each_member's_sign": {"agree": 2, "disagree": 0}, "on_each_pair's_order": {"agree": 1, "disagree": 0}, "mean_difference": 0.579, "mean_absolute_difference_as_percent_of_the_mean_size": 20.8, "mean_absolute_difference_in_changes_between_members_as_percent_of_their_mean_size": 7.0}}}]}